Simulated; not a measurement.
{"formula": "RhPt2Zn", "space_group": "Cmmm", "property": "relaxed structure and formation energy", "method": {"name": "r²SCAN", "program": "our DFT code", "known_error": "On alloys and other crystals with few anions or none in our tests, it missed measured formation enthalpies by 0.05 eV per atom and volumes by 1.5% on average. Its competing phases and elements may have used any of our builds. Put on one zero, their energies agreed within 0.13 meV per atom in nine of ten, but about one magnetic run in fifty ended in another state."}, "notes": ["A learned potential took the relaxation's first steps, and DFT finished it. No distortion of lower symmetry was looked for, except any that an order of spins or orbitals brings, so the crystal may be unstable against one.", "The values with spin–orbit coupling rest on a further run, with no atom moved. All the others leave it out. In our tests on six compounds, our DFT code and VASP differed by 0.01 eV per atom on average in the coupling's effect on the formation energy.", "The hull is built from a list of measured and predicted phases of these elements, in the same method. Most of those were relaxed by a learned potential and then loosely by DFT, which in a few left the potential's cell as it was.", "In our tests the cohesive energies of 22 transition metals missed by 0.4 eV per atom on average, and a compound carries its elements' errors in proportion.", "The states at the Fermi level are averaged over about 0.1 eV.", "The formation energy is relative to fcc Rh, fcc Pt and hcp Zn.", "Our list of phases has no other structure of this formula, so none was compared."], "structure": {"cell": {"a": 5.514, "b": 7.584, "c": 2.747}, "sites": [["Rh", "2a", 0, 0, 0], ["Pt", "4f", 0.25, 0.25, 0.5], ["Zn", "2b", 0.5, 0, 0]], "relaxed_in": "r²SCAN", "before_relaxation": {"source": "a calculated one from the Alexandria database", "space_group": "Cmmm", "cell": {"a": 5.547, "b": 7.695, "c": 2.771}, "sites": [["Rh", "2a", 0, 0, 0], ["Pt", "4f", 0.25, 0.25, 0.5], ["Zn", "2b", 0.5, 0, 0]]}}, "values": {"formation_energy_eV_per_atom": -0.345, "energy_above_hull_meV_per_atom": 0, "cohesive_energy_eV_per_atom": 4.91, "band_gap_eV": 0.0, "states_at_fermi_level_per_eV_per_atom": 0.73, "unenhanced_sommerfeld_coefficient_mJ_per_K2_per_mol_of_atoms": 1.72, "density_g_per_cm3": 16.15, "volume_Å3_per_atom": 14.36, "magnetic_order": "none", "formation_energy_with_spin_orbit_eV_per_atom": -0.331, "band_gap_with_spin_orbit_eV": 0.0, "states_at_fermi_level_with_spin_orbit_per_eV_per_atom": 0.74, "dimensions_of_bonding": 3, "is_polar": false, "nearest_neighbours_Å": {"Pt–Zn": 2.72, "Rh–Pt": 2.72}, "neighbours": {"Rh": "8 Pt at 2.72 Å, 2 Rh at 2.75 Å and 2 Zn at 2.76 Å [cuboctahedron]", "Pt": "4 Rh at 2.72 Å, 4 Zn at 2.72 Å and 4 Pt (2 at 2.75 and 2 at 2.76 Å) [cuboctahedron]", "Zn": "8 Pt at 2.72 Å, 2 Zn at 2.75 Å and 2 Rh at 2.76 Å [cuboctahedron]"}, "lowest_mixture_of_other_formulas": [{"formula": "Pt3Zn", "space_group": "Pm-3m", "share_of_atoms": 0.438, "formation_energy_eV_per_atom": -0.364, "structure_is_from": "the Materials Project"}, {"formula": "Rh8Pt", "space_group": "I4/mmm", "share_of_atoms": 0.281, "formation_energy_eV_per_atom": -0.012, "structure_is_from": "Alexandria"}, {"formula": "PtZn", "space_group": "P4/mmm", "share_of_atoms": 0.281, "formation_energy_eV_per_atom": -0.632, "structure_is_from": "the Materials Project"}], "energy_above_that_mixture_meV_per_atom": -4}, "notes_on_the_results": {"notes": ["The relaxed crystal is itself among the listed phases, one from Alexandria.", "No lower state came from starting with parallel or opposed spins."]}, "run_times": {"relaxation_and_ground_state": ["The learned potential PET-MAD, first guess at the structure, which DFT may not use (4 atoms): 11 s on 4 vCPUs (AMD EPYC).", "Our DFT code, r²SCAN single point, 16 runs: from 6 s (4 atoms, 144 k-points, spin-polarised) to 22 s (8 atoms, 320 k-points, spin-polarised, light settings) on 4 vCPUs (AMD EPYC), summing to 3.6 min.", "Our DFT code, r²SCAN single point (8 atoms, 330 k-points, spin-polarised, light settings): 8 s on 16 vCPUs (AMD EPYC).", "Our DFT code, r²SCAN relaxation (4 atoms, 704 k-points, 4 steps): 12 s on 4 vCPUs (AMD EPYC).", "Our DFT code, r²SCAN relaxation (4 atoms, 3,456 k-points, 5 steps): 16 s on 16 vCPUs (AMD EPYC).", "Our DFT code, r²SCAN single point with band energies (4 atoms, 686 k-points, bands at 553 k-points): 14 s on 4 vCPUs (AMD EPYC).", "Our DFT code, r²SCAN single point with density of states (4 atoms, 2,662 k-points): 20 s on 4 vCPUs (AMD EPYC).", "Our DFT code, r²SCAN+SOC single point with density of states (4 atoms, 2,662 k-points): 24 s on 16 vCPUs (AMD EPYC).", "Together these used 31 vCPU-minutes."]}}